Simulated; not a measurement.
{"formula": "Sr5Br8Cl2", "space_group": "P4/n", "property": "band gap", "method": {"name": "HSE06, without phonons or spin–orbit coupling, but for the values that name the coupling", "program": "dft", "known_error": "In our tests on ten ionic halides to which it gave 4 to 6 eV, HSE06 was 1.1 to 2.6 eV narrower than the measured band gap."}, "notes": ["HSE06's band edges were sought on its k-mesh, at points where the ground state's bands lie at or near their edges, and where its own levels pointed to a narrower gap. So a place that symmetry doesn't fix is usually taken from those bands, and is only rough.", "The change that spin–orbit coupling makes to the gap is from HSE06 made self-consistent with it.", "Coordinates of k are in the reciprocal axes of the conventional cell."], "structure": {"origin_choice": 2, "cell": {"a": 11.449, "c": 6.93}, "sites": [["Sr", "2c", 0.25, 0.25, 0.1331], ["Sr", "8g", 0.0966, 0.6053, 0.2496], ["Br", "8g", 0.0366, 0.3403, 0.3711], ["Br", "8g", 0.0397, 0.1606, 0.8859], ["Cl", "2a", 0.25, 0.75, 0], ["Cl", "2b", 0.25, 0.75, 0.5]], "relaxed_in": "r²SCAN+rVV10", "starting_structure": "a calculated one from the Materials Project"}, "values": {"band_gap_eV": 5.79, "gap_type": "indirect, but nearly direct", "valence_top_at": "near k = (0.22, 0.11, 0)", "conduction_bottom_at": "Γ", "least_direct_gap_eV": 5.8, "least_direct_gap_at": "Γ", "band_gap_with_spin_orbit_eV": 5.66, "gap_type_with_spin_orbit": "direct", "valence_top_with_spin_orbit_at": "Γ", "least_direct_gap_with_spin_orbit_eV": 5.66}, "ground_state": {"method": "r²SCAN+rVV10", "program": "dft", "energy_above_hull_meV_per_atom": 0, "band_gap_eV": 5.14, "magnetic_order": "none"}, "notes_on_the_results": {"notes": ["At their nearest, the two edges' k-points lie 0.14 Å⁻¹ apart."]}, "run_times": {"this_property": ["HSE06 single point with band energies (30 atoms, 8 k-points, bands at 3 k-points): 39 s on 32 vCPUs (AMD EPYC).", "HSE06 single point with band energies (30 atoms, 4 k-points, bands at 5 k-points): 70 s on 16 vCPUs (AMD EPYC).", "r²SCAN+SOC single point with band energies (30 atoms, 8 k-points, with a search for the band edges over many further k-points): 43 s on 16 vCPUs (AMD EPYC).", "HSE06+SOC single point with band energies (30 atoms, 4 k-points, bands at 1 k-point): 4.9 min on 16 vCPUs (AMD EPYC).", "r²SCAN single point (30 atoms, 12 k-points): 20 s on 4 vCPUs (AMD EPYC).", "r²SCAN single point (30 atoms, 54 k-points): 15 s on 16 vCPUs (AMD EPYC).", "r²SCAN single point with band energies, 3 runs (30 atoms, 12 k-points): from 19 s (bands at 26 k-points) to 29 s (bands at 36 k-points) on 16 vCPUs (AMD EPYC), summing to 72 s.", "Together these used 2.6 vCPU-hours."]}}